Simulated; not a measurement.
{"fragment": "O", "formula": "O", "covered_by": "C*, 6 in the cell, or 5.3 a nm²", "face": "Mo(110)", "about": "Part of a network of reactions for the thermal atomic layer deposition of Mo on itself. The slab was cut from the crystal at rev-vdW-DF2's lattice (a = 3.149 Å), and is 6.7 Å thick, with its lowest 50% of atoms held. In rev-vdW-DF2's tests of this slab with Cl, CO and an adatom, a finer k-mesh than the energies' moved an energy of adsorption by up to 0.03 eV (1.5%), a wider cell (where the site was the same) by 0.02 eV (0.8%), and more held layers by 0.02 eV (0.9%), where the percentages are of those energies' mean size. ", "method": "Plane-wave PAW DFT in our DFT code. rev-vdW-DF2 made the structures and vibrations, from starts that learned potentials proposed, and r²SCAN+rVV10, optB88-vdW and RPBE are single points on those structures. optB88-vdW is close kin to rev-vdW-DF2, so their agreement shows little. RPBE has no dispersion, so it binds large fragments too weakly, to the slab and to each other. A star marks what is adsorbed. Energies are electronic, with no zero-point energy unless they say so. PET-MAD ran with D3 dispersion. The slab is Mo64, with its lowest 32 atoms held, in a cell of 1.12 nm² by 20 Å, with a dipole correction. Its k-mesh is 2×2 shifted for structures and 3×3 for energies, which are extrapolated from a Gaussian smearing of 0.2 eV. Each energy had a search for lower electronic states. rev-vdW-DF2's also tested for a magnet, and the other methods have spin only where it found one. In a bond or a structure the slab's atoms are marked (s) and the layer's (l), and z is from the slab's highest atom under the layer alone. Atoms count as bonded within 1.22 times the sum of their covalent radii plus 0.1 Å, and hollows of different stacking aren't told apart. Wavenumbers are with the slab held still, so by the reduced mass the stretch of a bond to one of its atoms is too low, by up to about half where that atom is much the lighter. The layer is held still too, so the stretch of a heavy atom's bond to one of its light atoms can be several times too low. The layer's copies are spectators, and whatever the equation names is added to them. Every structure has that same count, which stay whole on the slab but are arranged anew, and its energy is taken against the layer alone, as its own search arranged it, which needn't be the lowest way. What is added can squeeze the spectators into the rest of a small cell, which can cost more than on a wide face at this coverage. Only a metal atom that is added, bare or in a complex, may bond to spectators, and not if one of its ligands is their like. Any other bond to one counts as another species, and so as another step. Whether such a layer would form, or last at a process's temperature, isn't tested here.", "the_layer_alone_in_rev-vdW-DF2": {"copies_by_their_bonds": {"C to 5 Mo": 3, "C to 4 Mo": 2, "C to 3 Mo": 1}}, "known_errors": ["Against 9 binding energies of H, O and small molecules on Ru, Rh and Ir, derived from measurements, the mean absolute error was 0.33 eV (29% of the mean size) in rev-vdW-DF2, 0.49 (43%) in r²SCAN+rVV10, 0.33 (29%) in optB88-vdW and 0.29 (25%) in RPBE. In rev-vdW-DF2, all of them were too strong. RPBE's error is mostly that of NH₃ and two alkanes, which it binds too weakly or not at all. In rev-vdW-DF2, 7 differences between them of over 0.2 eV (0.61 on average) were 25% off, and 100% had the right sign. So rev-vdW-DF2 missed our pass mark (0.2 eV and 25%, with differences under 50% off and 85% right in sign). Trends between faces are barely tested. No measured case had a halogen, a precursor or a large ligand, or was on Mo or a compound.", "That check is of clean faces. Among spectators only two values were checked, water's binding among O on Ru and CO's barrier to burning among O on Rh (with 0.44 of a layer, against the measured 0.5), and the mean absolute error was 0.18 eV (20% of the mean size) in rev-vdW-DF2, 0.33 (37%) in r²SCAN+rVV10, 0.18 (21%) in optB88-vdW and 0.27 (30%) in RPBE. These are too few for a pass.", "A lower arrangement may exist. A fragment that is no step's reactant has seldom had such a start.", "Of 161 random states and tops on covered faces, a search twice as long from another seed found one lower by over 0.1 eV for 29 (18%), by 1.12 eV at most, and only a higher one for 25. It found one for 1 of the 2 that had none.", "In 14 random cases with no spin in the narrower cells, VASP's r²SCAN+rVV10 gave the saddles' heights over their two ends within 0.008 eV of this program's on average (1.0% of their mean size), and 0.04 eV at worst."], "search": "The learned potential PET-MAD relaxed 56 starts, and then 32 changes to the lowest. Another learned potential relaxed the lowest again. DFT relaxed 5 of the proposed structures.", "reaction": "H2O(g) → O* + H2(g)", "its_energy_eV": {"covered": {"rev-vdW-DF2": -2.05, "r²SCAN+rVV10": -2.17, "optB88-vdW": -2.13, "RPBE": -1.62, "range": "0.55 eV, 28% of their mean size (0.12 eV without RPBE)", "signs": "agree"}, "clean": {"rev-vdW-DF2": -1.82, "r²SCAN+rVV10": -1.92, "optB88-vdW": -1.91, "RPBE": -1.41}}, "rise_from_the_clean_face_eV": {"rev-vdW-DF2": -0.23, "r²SCAN+rVV10": -0.26, "optB88-vdW": -0.22, "RPBE": -0.22, "range": "0.04 eV, 17% of their mean size (0.04 eV without RPBE)", "signs": "agree"}, "in_rev-vdW-DF2": {"bonded": "O to 3 Mo", "bonded_on_the_clean_face": "O to 3 Mo", "bonds_to_the_slab_Å": {"O1–Mo(s)": [2.0, 2.04, 2.04]}, "bader_charge_e": -1.08, "work_function_eV": {"the_layer_alone": 4.89, "with_it": 4.88}, "wavenumbers_cm-1": "367 387 506", "to_the_nearest_spectators_Å": ["O1–C(l) 3.54", "O1–C(l) 3.62", "O1–C(l) 3.83"], "structure_Å": "O1 0.00 0.00 1.01; Mo(s) -1.60 -0.57 -0.06; Mo(s) 1.21 -1.13 -0.19; Mo(s) 0.25 1.63 -0.18; C(l) -3.38 0.46 0.06; C(l) -2.60 -2.32 0.03; C(l) 2.88 -2.35 0.08"}, "notes_on_the_results": {"doubts": ["O*, with the layer, moves an atom of the slab by about 1.65 Å, so it doesn't simply lie on the face as that was cut."]}, "run_times": ["a search for a fragment's layers with the learned potential PET-MAD (82 atoms): 2,179 s on 16 vCPUs (AMD EPYC).", "anneals by molecular dynamics, and relaxations with a learned potential, and not DFT (70 atoms): 123 s on one shared H100.", "relaxations with a learned potential, and not DFT, 2 runs (70 to 71 atoms): 2 s each on one shared H100.", "rev-vdW-DF2 relaxation of a slab in our DFT code, 10 runs (70 to 71 atoms): 46 to 204 s each on 16 vCPUs (AMD EPYC, Intel Xeon).", "rev-vdW-DF2 single point on a slab in our DFT code, with a search for lower electronic states, 6 runs (70 to 71 atoms): 20 to 342 s each on 16 vCPUs (AMD EPYC, Intel Xeon).", "a search for a fragment's poses with the learned potential PET-MAD (65 atoms): 39 s on 16 vCPUs (AMD EPYC).", "a search for a fragment's poses among spectators with the learned potential PET-MAD (71 atoms): 154 s on 16 vCPUs (AMD EPYC).", "r²SCAN+rVV10 single point on a slab in our DFT code, with a search for lower electronic states, 3 runs (70 to 71 atoms): 119 to 183 s each on 16 vCPUs (AMD EPYC, Intel Xeon).", "optB88-vdW single point on a slab in our DFT code, with a search for lower electronic states, 3 runs (70 to 71 atoms): 33 to 159 s each on 16 vCPUs (AMD EPYC, Intel Xeon).", "RPBE single point on a slab in our DFT code, with a search for lower electronic states, 3 runs (70 to 71 atoms): 28 to 52 s each on 16 vCPUs (AMD EPYC, Intel Xeon).", "rev-vdW-DF2 force constants of an adsorbate by finite differences in our DFT code (71 atoms): 144 s on 16 vCPUs (Intel Xeon)."]}